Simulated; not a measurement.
{"formula": "NaHg2IO6", "space_group": "R-3", "property": "relaxed structure and formation energy", "method": {"name": "r²SCAN", "program": "our DFT code", "known_error": "On oxides and halides in our tests, it missed measured formation enthalpies by 0.07 eV per atom and volumes by 1% on average. Its competing phases and elements may have used any of our builds. Put on one zero, their energies agreed within 0.13 meV per atom in nine of ten, but about one magnetic run in fifty ended in another state."}, "notes": ["A learned potential took the relaxation's first steps, and DFT finished it. No distortion of lower symmetry was looked for, except any that an order of spins or orbitals brings, so the crystal may be unstable against one.", "The values with spin–orbit coupling rest on a further run, with no atom moved. All the others leave it out. In our tests on six compounds, our DFT code and VASP differed by 0.01 eV per atom on average in the coupling's effect on the formation energy.", "The hull is built from a list of measured and predicted phases of these elements, in the same method. Most of those were relaxed by a learned potential and then loosely by DFT, which in a few left the potential's cell as it was.", "The formation energy is relative to bcc Na, solid Hg, solid I₂ and O₂ molecules.", "Our list of phases has no other structure of this formula, so none was compared."], "values": {"formation_energy_eV_per_atom": -0.653, "energy_above_hull_meV_per_atom": 0, "cohesive_energy_eV_per_atom": 2.68, "band_gap_eV": 1.07, "gap_is_direct": true, "least_direct_gap_eV": 1.07, "density_g_per_cm3": 8.23, "volume_Å3_per_atom": 13.05, "magnetic_order": "none", "formation_energy_with_spin_orbit_eV_per_atom": -0.639, "band_gap_with_spin_orbit_eV": 0.98, "least_direct_gap_with_spin_orbit_eV": 0.98, "dimensions_of_bonding": 3, "is_polar": false, "nearest_neighbours_Å": {"I–O": 1.89, "Hg–O": 2.22, "Na–O": 2.33}, "neighbours": {"Na": "6 O at 2.33 Å [NaO₆ octahedron, angles 86 to 94°]", "Hg": "6 O (3 at 2.22 and 3 at 2.87 Å) [HgO₃ trigonal plane; 3 more O at 3.01 Å]", "I": "6 O at 1.89 Å [IO₆ octahedron]", "O": "1 I at 1.89 Å, 2 Hg at 2.22 and 2.87 Å and 1 Na at 2.33 Å"}, "shortest_distances_of_other_pairs_Å": {"Na–Hg": 3.47}, "lowest_mixture_of_other_formulas": [{"formula": "NaIO3", "space_group": "Pnma", "share_of_atoms": 0.5, "formation_energy_eV_per_atom": -0.956, "structure_is_from": "the Materials Project"}, {"formula": "HgO", "space_group": "Pnma", "share_of_atoms": 0.4, "formation_energy_eV_per_atom": -0.403, "structure_is_from": "the Materials Project"}, {"formula": "O2", "space_group": "C2/m", "share_of_atoms": 0.1, "formation_energy_eV_per_atom": -0.028, "structure_is_from": "the Materials Project"}], "energy_above_that_mixture_meV_per_atom": -11}, "structure": {"cell": {"a": 5.659, "c": 14.117}, "sites": [["Na", "3a", 0, 0, 0], ["Hg", "6c", 0, 0, 0.2504], ["I", "3b", 0, 0, 0.5], ["O", "18f", 0.033, 0.2871, 0.5778]], "relaxed_in": "r²SCAN", "before_relaxation": {"source": "a calculated one from the Alexandria database", "space_group": "R-3", "cell": {"a": 5.754, "c": 14.456}, "sites": [["Na", "3a", 0, 0, 0], ["Hg", "6c", 0, 0, 0.2493], ["I", "3b", 0, 0, 0.5], ["O", "18f", 0.0303, 0.2852, 0.5773]]}}, "notes_on_the_results": {"notes": ["Through its 6 O, Na shares edges with 6 Hg, and corners with 6 I. Through its 6 O, Hg shares a face with 1 I, edges with 3 Na and 3 Hg, and corners with 3 I. Through its 6 O, I shares faces with 2 Hg, and corners with 6 Na and 6 Hg.", "The relaxed crystal is itself among the listed phases, one from Alexandria.", "No moments survive from a start with parallel spins.", "The band gap is direct, at Γ.", "At its size, the gap in r²SCAN is typically 20 to 40% too narrow, by our tests, and can be under half the real one."]}, "run_times": {"relaxation_and_ground_state": ["The learned potential PET-MAD, first guess at the structure, which DFT may not use (10 atoms): 8 s on 4 vCPUs (AMD EPYC).", "Our DFT code, r²SCAN single point, 3 runs (10 atoms): from 8 s (4×4×4 k-mesh) to 18 s (7×7×7 k-mesh) on 4 vCPUs (Intel Xeon), summing to 39 s.", "Our DFT code, r²SCAN relaxation (10 atoms, 4×4×4 k-mesh, 6 steps): 16 s on 4 vCPUs (Intel Xeon).", "Our DFT code, r²SCAN single point with band energies, 2 runs (10 atoms, 4×4×4 k-mesh): 7 s (bands at 3 k-points) and 17 s (bands at 88 k-points) on 4 vCPUs (Intel Xeon).", "Our DFT code, r²SCAN+SOC single point with band energies (10 atoms, 4×4×4 k-mesh, bands at 7 k-points): 17 s on 4 vCPUs (Intel Xeon).", "Together these used 6.9 vCPU-minutes."]}}